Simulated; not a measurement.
{"formula": "BaBi2F8", "space_group": "C2/m", "property": "large polarons", "method": {"name": "r²SCAN, by Fröhlich's model and Feynman's solution of it, from the band masses, the Born charges and the vibrations at Γ", "program": "dft", "known_error": "In our tests on six simple semiconductors and halides, the electrons' coupling lay within 20% of the value that follows from measurements in five (listed by Devreese, arXiv:cond-mat/0004497) and was half of it in CuCl (whose measured phonon we took from memory), and holes, edges of d or f bands and compounds of Pb, Bi or Po weren't tested."}, "notes": ["Spin–orbit coupling is left out. Where an edge is made of the levels of Bi, other than s levels, it can change that carrier's mass severalfold, and the other values change with the mass.", "Masses are in electron masses, at the polar phonons' energy from each band edge, and α is the Fröhlich coupling. The model leaves out short-range forces, which can trap a carrier whatever its α.", "Here k is in the reciprocal vectors of the cell that is given.", "The remaining notes are on the crystal's structure and ground state.", "Without spin–orbit coupling, the gap in r²SCAN of a compound of Pb, Bi or Po can be far wider than the real one, as it is in PbTe and Bi₂Te₃.", "With spin–orbit coupling a gap in r²SCAN is usually too narrow, so it needn't be nearer the real one than the gap without."], "caution": "Some of these results are doubtful; see the notes after them.", "values": {"electron_frohlich_coupling": 5.69, "electron_polaron_binding_meV": null, "electron_polaron_mass_m_e": null, "hole_frohlich_coupling": 6.49, "hole_polaron_binding_meV": null, "hole_polaron_mass_m_e": null, "mean_longitudinal_polar_phonon_meV": 47}, "structure": {"cell": {"a": 7.189, "b": 10.806, "c": 4.374, "beta": 100.86}, "sites": [["Ba", "2a", 0, 0, 0], ["Bi", "4h", 0, 0.3235, 0.5], ["F", "4g", 0, 0.2511, 0], ["F", "4i", 0.3826, 0, 0.2082], ["F", "8j", 0.1857, 0.1365, 0.5649]], "relaxed_in": "r²SCAN", "starting_structure": "a calculated one, made by putting other elements into a structure from the Materials Project or the Crystallography Open Database and relaxing it with the learned potential PET-OMat"}, "ground_state": {"method": "r²SCAN", "program": "dft", "energy_above_hull_meV_per_atom": 4, "magnetic_order": "none"}, "notes_on_the_results": {"notes": ["ε∞ is 3.01 and ε₀ is 28.5, and 1/ε∞ − 1/ε₀, as a mean over directions, is 0.295. The longitudinal polar modes that screen most lie at about 51 meV.", "Electrons, at the zone-boundary point k = (0, 0, 0.5): the conductivity mass is 1.1, and α uses ⟨√m⟩² = 1.3. Summed over the polar modes, α is 5.69, and with a mean phonon of 47 meV the length √(ħ/2mω) is 8.1 Å. The polaron is bound by 296 meV, and its mass is 11. With the band's anisotropy, the coupling is taken to add to the polaron's mass as α = 6.56 would in a round band. By direction and band, the masses run from about 0.61 to 2.9 or more, so one mass stands for them only roughly. The polaron's binding and mass count as no value, since so strongly coupled a carrier may well trap itself and hop, which a large polaron's model doesn't describe. Another valley at a point near k = (0, 1, 0.5), 0.12 eV further from the gap, is left out.", "Holes, at a point near k = (0.39, 0, −0.53): the conductivity mass is 1.6, and α uses ⟨√m⟩² = 1.6. Summed over the polar modes, α is 6.49, and with a mean phonon of 47 meV the length √(ħ/2mω) is 7.1 Å. The polaron is bound by 344 meV, and its mass is 19. The polaron's binding and mass count as no value, since so strongly coupled a carrier may well trap itself and hop, which a large polaron's model doesn't describe."]}, "run_times": {"this_property": ["r²SCAN DFPT Γ-point phonons, permittivity and Born charges with their ground state (11 atoms, 72 k-points, further k-points of its own for the field's response): 38 s on 16 vCPUs (Intel Xeon).", "r²SCAN single point with band energies, 2 runs (11 atoms, 72 k-points): 12 s (bands at 197 k-points) and 15 s (bands at 105 k-points) on 16 vCPUs (Intel Xeon).", "r²SCAN single point with band energies, 4 runs (11 atoms, 72 k-points): from 8 s (bands at 1 k-point) to 15 s (bands at 20 k-points) on 4 vCPUs (Intel Xeon), summing to 42 s.", "Together these used 20 vCPU-minutes."]}}